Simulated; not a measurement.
{"conductor": "NbP (TaAs type)", "space_group": "I4_1md (109)", "shape": "a free-standing wire along [110]", "atoms_in_the_bare_cut's_repeat": "Nb10P10", "nominal_diameter_nm_at_r²SCAN's_lattice": 0.93, "series": ["The wires of NbP (TaAs type) along [110]"], "about": "The ballistic conductance counts the channels that are open along the current, with the atoms at rest. It's the most that this perfect periodic structure could pass, with ideal contacts, and isn't a resistivity: a real line conducts far less once it's longer than a mean free path, and roughness can scatter its surface's states most.", "method": "Plane-wave PAW DFT in VASP, in r²SCAN, PBEsol, RPBE and PBEsol+SOC, at 450 eV, with the datasets P and Nb_pv, about 11 Å of vacuum and no dipole correction. The structure is r²SCAN's, and in PBEsol and RPBE it's scaled evenly to that method's own bulk volume, without being relaxed again. PBEsol+SOC adds spin–orbit coupling to PBEsol's converged potential, without further self-consistency. The self-consistent run, which gives the work function, has a Gaussian smearing of 0.06 eV, and k-points that span 60 Å or more. In its fixed potential we took the bands and their slopes at 51 k-points in r²SCAN, on a mesh that is 3 times as fine near the Fermi level. Our own script then continued each level linearly across its cell of that mesh, found the chemical potential at 300 K, and averaged the number of open channels over the electrons' energies. The bulk's values are calculated likewise, along the same direction, with our tests' finer mesh and shorter step, which may still leave them a few per cent too high. The nominal diameter and cross-section are those of a cylinder that holds the conductor's atoms at the bulk's mean volume for an atom. The excess energy is at 0 K, over as much of the bulk crystal as its atoms make. 1 fΩ m² is 10⁻¹⁵ Ω m², and one quantum is 77.5 µS.", "structure_found_by": "Of the round cuts of about this diameter through the crystal, we took the one that breaks the fewest bonds for its girth and keeps near the formula, by a count of bonds and not by DFT. It keeps r²SCAN's bulk lattice along its axis, in the shortest repeat. PBEsol relaxed all its atoms, both as cut and from a shaken start with no symmetry. The shaken one ended no lower, to within 7 meV, so r²SCAN then relaxed the other. Longer repeats and other packings weren't searched, so it needn't be the lowest form, and a real wire might reconstruct or break up. r²SCAN's relaxation has 0.1 eV of smearing, and k-points that span 40 Å or more. With those it also tried a start with parallel moments and one with mixed signs. No moment of 0.1 μB stayed that lowers the cell by 3 meV. r²SCAN's final run at that structure had no spin and a conductance along [110] of 0.565 per fΩ m². Another start ended 9 meV lower, with a largest moment of 0.10 μB and a conductance along [110] of 0.492 per fΩ m². On k-points that span 150 Å, a new start gained 4.3 meV at best. We then relaxed it once more, from that other start, with those k-points and the final run's smearing, and with each stage taking the last one's density. It then lay 5 meV below the first of those two states. The results are all at this last structure, where the other methods start from its moments, and take a start from larger ones only if it ends over 3 meV lower. Another magnetic order may be lower still.", "tests": "Our sums gave free electrons' exact conductance within 1% in one, two and three dimensions, but they can miscount at a node or a small gap, usually upwards, unless the mesh there is very fine. Several metals' bulk conductances are within about 1% of those that a second code, our DFT code, gave by another method, and CoSi's and CuAl2's within 3%. A finer mesh moved most tested bulks' by at most about 1%. In six wires, of Cu, Ru, Mo, NiAl, CoSi and NbAs, a cutoff of 600 eV, 5 Å more vacuum or denser k-points in the self-consistent run moved r²SCAN's conductance by at most 1.3%, its excess energy by 0.2% and its work function by 0.09 eV (2%). Two other settings matter more. ", "lab_check": "The conductance hasn't been checked against measurements. The work functions missed our check, on 24 clean faces of ten elements, in films of 1.5 nm or more, against Derry, Kern and Worth's recommended values (as arXiv:1902.07811 quotes them). On average r²SCAN's were 0.28 eV (5.9%) off, PBEsol's 0.20 eV (4.2%) and RPBE's 0.41 eV (8.7%), mostly too low, where our mark was 5%. Their changes between faces were 38 to 43% off, against a mark of 35%, though about 89% had the right sign.", "doubts": ["Some of these results are doubtful; see the notes after them."], "results": {"r²SCAN": {"ballistic_conductance_along": {"[110]": {"in_quanta_of_2e2_over_h": 4.33, "per_area_of_the_cross_section_per_fOhm_m2": 0.494, "the_bulk's_per_fOhm_m2": 0.0623, "over_the_bulk's": 7.93, "quanta_with_the_chemical_potential_shifted_by_eV": {"-0.2": 3.31, "-0.1": 3.33, "+0.1": 4.28, "+0.2": 3.51}, "percent_in_the_up_spin": 59, "conductivity_over_the_bulk's_if_all_states_had_one_lifetime": 4.52}}, "density_of_states_at_the_chemical_potential_per_eV_and_atom_of_the_conductor": 0.623, "the_bulk's_density_of_states": 0.0444, "work_function_eV": 4.05, "excess_energy_eV_per_atom": 0.948, "excess_energy_per_nominal_surface_J_m2": 2.19, "moments_in_the_atoms'_spheres_muB": {"least": 0.0, "most": 0.1, "sum": 0.6}}, "PBEsol": {"lengths_scaled_by": 0.9912, "ballistic_conductance_along": {"[110]": {"in_quanta_of_2e2_over_h": 4.69, "per_area_of_the_cross_section_per_fOhm_m2": 0.544, "the_bulk's_per_fOhm_m2": 0.0672, "over_the_bulk's": 8.09, "quanta_with_the_chemical_potential_shifted_by_eV": {"-0.2": 3.81, "-0.1": 3.39, "+0.1": 4.22, "+0.2": 3.19}, "conductivity_over_the_bulk's_if_all_states_had_one_lifetime": 4.2}}, "density_of_states_at_the_chemical_potential_per_eV_and_atom_of_the_conductor": 0.794, "the_bulk's_density_of_states": 0.0478, "work_function_eV": 4.15, "excess_energy_eV_per_atom": 1.016, "excess_energy_per_nominal_surface_J_m2": 2.39, "moments_in_the_atoms'_spheres_muB": "none"}, "RPBE": {"lengths_scaled_by": 1.0047, "ballistic_conductance_along": {"[110]": {"in_quanta_of_2e2_over_h": 4.86, "per_area_of_the_cross_section_per_fOhm_m2": 0.548, "the_bulk's_per_fOhm_m2": 0.0644, "over_the_bulk's": 8.51, "quanta_with_the_chemical_potential_shifted_by_eV": {"-0.2": 3.78, "-0.1": 3.28, "+0.1": 4.26, "+0.2": 3.26}, "conductivity_over_the_bulk's_if_all_states_had_one_lifetime": 4.55}}, "density_of_states_at_the_chemical_potential_per_eV_and_atom_of_the_conductor": 0.862, "the_bulk's_density_of_states": 0.0503, "work_function_eV": 3.95, "excess_energy_eV_per_atom": 0.823, "excess_energy_per_nominal_surface_J_m2": 1.89, "moments_in_the_atoms'_spheres_muB": "none"}, "PBEsol+SOC": {"lengths_scaled_by": 0.9912, "ballistic_conductance_along": {"[110]": {"in_quanta_of_2e2_over_h": 4.44, "per_area_of_the_cross_section_per_fOhm_m2": 0.516, "the_bulk's_per_fOhm_m2": 0.0602, "over_the_bulk's": 8.56, "quanta_with_the_chemical_potential_shifted_by_eV": {"-0.2": 3.78, "-0.1": 3.44, "+0.1": 4.18, "+0.2": 3.19}, "conductivity_over_the_bulk's_if_all_states_had_one_lifetime": 4.58}}, "density_of_states_at_the_chemical_potential_per_eV_and_atom_of_the_conductor": 0.789, "the_bulk's_density_of_states": 0.0472}}, "agreement_on_the_conductance_per_area": {"[110]": {"range_across_methods_as_percent_of_their_mean": 10, "it_is": "above the bulk's in every method"}}, "inside_the_wire": {"about": "In r²SCAN. The shares of the conductance along [110] weigh each state by its projections on the atoms' spheres, which favour d orbitals.", "a_bond_joins_atoms_of_the_ideal_cut_within_A": 3.06, "percent_of_the_bulk's_bonds_lost": 23, "mean_change_in_a_bond's_length_percent": -0.0, "widest_distance_across_between_nuclei_A": 7.6, "percent_of_atoms_that_lost_a_bond": 70, "percent_of_the_conductance_on_those": 82}, "structure_in_r²SCAN": {"repeat_A": [[4.7377, 0.0, 0.0]], "currents'_directions": {"[110]": [1.0, 0.0, 0.0]}, "atoms_A": [["P", 1.135, 3.741, 7.86], ["Nb", 3.465, 3.545, 8.812], ["P", 3.603, 5.859, 7.86], ["Nb", 1.272, 6.055, 8.812], ["Nb", 0.0, 4.8, 5.934], ["Nb", 2.3, 2.616, 5.973], ["P", 0.0, 4.8, 10.974], ["P", 2.369, 4.8, 4.87], ["P", 3.589, 1.209, 7.678], ["Nb", 1.121, 1.48, 8.692], ["Nb", 2.438, 6.984, 5.973], ["P", 2.5, 2.11, 10.928], ["P", -0.053, 1.974, 5.698], ["Nb", 2.369, 4.8, 11.201], ["P", 1.149, 8.391, 7.678], ["P", 2.238, 7.49, 10.928], ["P", 0.053, 7.626, 5.698], ["Nb", 3.617, 8.12, 8.692], ["Nb", 0.135, 2.407, 11.007], ["Nb", -0.135, 7.193, 11.007]], "their_moments_muB": [0.0, 0.01, 0.0, 0.01, 0.02, 0.08, 0.0, 0.0, 0.0, 0.1, 0.08, 0.0, 0.0, 0.06, 0.0, 0.0, 0.0, 0.1, 0.07, 0.07]}, "notes_on_the_results": {"doubts": ["An atom moved by 0.9 Å from the ideal cut, so this has partly rebuilt itself, and may no longer have the named faces or the crystal's packing.", "It has moments in r²SCAN, unlike the bulk in these runs. r²SCAN tends to overestimate a metal's moments, so they may be too large or spurious.", "The methods differ by over half on the largest moment, which is part of their spread.", "In r²SCAN two starts ended in different states of the spins, and this is the lowest that we found."]}, "run_times": ["r²SCAN relaxation of a bulk crystal, in VASP, 2 runs (4 atoms): 45 to 303 s each on 16 vCPUs (AMD EPYC, Intel Xeon).", "r²SCAN bands of a bulk crystal, in VASP (4 atoms): 7,764 s on 32 vCPUs (AMD EPYC).", "PBEsol relaxation of a bulk crystal, in VASP, 2 runs (4 atoms): 20 to 93 s each on 16 vCPUs (AMD EPYC).", "PBEsol bands of a bulk crystal, in VASP (4 atoms): 2,304 s on 32 vCPUs (AMD EPYC).", "RPBE relaxation of a bulk crystal, in VASP, 2 runs (4 atoms): 23 to 115 s each on 16 vCPUs (AMD EPYC).", "RPBE bands of a bulk crystal, in VASP (4 atoms): 3,705 s on 32 vCPUs (AMD EPYC).", "PBEsol bands with spin–orbit coupling of a bulk crystal, in VASP (4 atoms): 16,345 s on 32 vCPUs (Intel Xeon).", "PBEsol relaxation of a wire, in VASP, which ended unfinished (20 atoms): 1,458 s on 32 vCPUs (AMD EPYC).", "PBEsol relaxation of a wire, in VASP, 2 runs (20 atoms): 155 to 1,309 s each on 32 vCPUs (AMD EPYC).", "r²SCAN relaxation of a wire, in VASP (20 atoms): 2,259 s on 32 vCPUs (AMD EPYC).", "r²SCAN single point of a wire, in VASP, 7 runs (20 atoms): 503 to 4,167 s each on 32 vCPUs (AMD EPYC, Intel Xeon).", "r²SCAN bands of a wire, in VASP, 2 runs (20 atoms): 2,080 to 6,063 s each on 32 vCPUs (AMD EPYC).", "r²SCAN single point of a bulk crystal, in VASP (4 atoms): 322 s on 16 vCPUs (AMD EPYC).", "PBEsol bands of a wire, in VASP, 2 runs (20 atoms): 806 to 1,232 s each on 32 vCPUs (AMD EPYC, Intel Xeon).", "PBEsol single point of a bulk crystal, in VASP (4 atoms): 121 s on 16 vCPUs (AMD EPYC).", "RPBE bands of a wire, in VASP, 2 runs (20 atoms): 850 to 1,535 s each on 32 vCPUs (AMD EPYC).", "RPBE single point of a bulk crystal, in VASP (4 atoms): 82 s on 16 vCPUs (Intel Xeon).", "PBEsol bands with spin–orbit coupling of a wire, in VASP, 2 runs (20 atoms): 2,699 to 2,907 s each on 32 vCPUs (AMD EPYC).", "r²SCAN relaxation and then bands of a wire, in VASP (20 atoms): 9,299 s on 32 vCPUs (AMD EPYC).", "PBEsol single point of a wire, in VASP (20 atoms): 233 s on 32 vCPUs (Intel Xeon).", "RPBE single point of a wire, in VASP (20 atoms): 394 s on 32 vCPUs (Intel Xeon)."]}